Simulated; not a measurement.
{"formula": "CuInTiS4", "space_group": "Imma", "property": "optical response and colour of a metal", "method": {"name": "r²SCAN", "program": "dft", "known_error": "In our tests on 21 metals, its reflectance near 633 nm missed the measured one by 4 percentage points in the median, but by 19 to 28 in copper, TiN and AuAl₂, and in an earlier test by 38 in VN."}, "notes": ["The spectrum is that of independent particles, without local fields or spin–orbit coupling. The free electrons' damping isn't calculated, but taken as 0.1 eV. The transitions between bands are smeared by 0.1 eV, and their lifetimes, which would smooth peaks and dips, are left out.", "A reflectance is a flat surface's at normal incidence, and the colour is that of its mirror reflection in daylight. They and ε are means over polarisations. The film is free-standing and has that mean ε, and the sunlight is AM1.5G. The sphere is far smaller than the wavelength, and a value for a range is a mean over photon energy. The dip is the lowest clear local minimum from 390 to 750 nm, and its place is only rough.", "The remaining notes are on the crystal's structure and ground state.", "r²SCAN puts Cu's and Ag's filled d levels too high, so such a compound's gap is typically 0.6 to 1.1 eV too narrow, and can close."], "caution": "Some of these results are doubtful; see the notes after them.", "structure": {"cell": {"a": 7.103, "b": 7.314, "c": 10.467}, "sites": [["Cu", "4e", 0, 0.25, 0.6247], ["In", "4a", 0, 0, 0], ["Ti", "4c", 0.25, 0.25, 0.25], ["S", "8h", 0, 0.0166, 0.2562], ["S", "8i", 0.2483, 0.25, 0.4859]], "relaxed_in": "r²SCAN", "starting_structure": "a calculated one from the Alexandria database"}, "values": {"unscreened_plasma_energy_of_free_electrons_eV": null, "polarisation_of_plasmon_and_onset": "none, as they are those of the mean ε", "lowest_plasmon_eV": null, "interband_onset_eV": null, "reflectance_percent": {"450 nm": 27, "550 nm": 23, "633 nm": 33, "650 nm": 35}, "permittivity_at_633_nm": {"ε1": 2.9, "ε2": 8.0}, "dip_in_reflectance": {"wavelength_nm": 530, "reflectance_percent": 23}, "interband_ε2": {"0.5 eV": 5.0, "0.75 eV": 5.2, "1 eV": 10, "1.25 eV": 13, "1.5 eV": 17, "2 eV": 7.4, "3 eV": 6.5, "5 eV": 6.4}, "colour_CIELAB": {"L*": 57, "a*": 10, "b*": -3, "C*": 10}, "sunlight_absorbed_by_an_opaque_piece_percent": 64, "daylight_through_a_10_nm_film_percent": 58, "width_of_hyperbolic_range_eV": 0.0, "absorption_of_a_small_sphere_in_water_um2_per_um3": {"400 to 700 nm": 13, "700 to 1350 nm": 5.6}, "mean_interband_ε2_from_800_to_2500_nm": 10}, "ground_state": {"method": "r²SCAN", "program": "dft", "energy_above_hull_meV_per_atom": 25, "magnetic_order": "none"}, "notes_on_the_results": {"notes": ["In this method it is a semimetal, whose few free carriers depend on how the Fermi level is smeared. Their plasma energy comes out about 0.2 eV (0.3 along a, 0.1 along b and 0.1 along c), which is too rough to count as a value, and the plasmon gets none either.", "Up to 8 eV, the mean ε₂ of the transitions between bands has local peaks of 17 at 1.4 eV, 8.4 at 3.4 eV and 8.1 at 6.1 eV. It is already over 1 at 0.3 eV, the lowest energy that is looked at, so no onset is given.", "At 633 nm, depending on the polarisation, it reflects 35% along a, 35% along b and 30% along c, a contrast of 6 points by the unrounded values.", "Between 0.5 and 5 eV, a small sphere of it in water absorbs with its most prominent peak at 2.04 eV, where its cross-section for each volume is 17 μm² per μm³ and ε is 2.6 + 5.4i for the polarisation that absorbs most. By 5 eV that cross-section has risen further, to 29. The sphere's plasmon needs ε₁ near −3.5 and a small ε₂.", "From 6.26 eV to 6.43 eV, ε₁ is negative for one polarisation and positive for another, and that is the widest of several such stretches. But to count as hyperbolic it has to be larger in size than ε₂ in both, and no such range is 0.05 eV wide. Within that stretch it comes nearest at 6.32 eV, where ε is 0.69 + 5.9i along a, 2.0 + 7.6i along b and −0.46 + 7.6i along c."]}, "run_times": {"this_property": ["r²SCAN single point with independent-particle optics (14 atoms, 6×6×6 k-mesh, 89 empty bands, k·p interpolation between the k-points): 54 min on 4 vCPUs (AMD EPYC)."]}}